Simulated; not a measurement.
{"material": "amorphous SiO₂/largely crystalline HfO₂ with an oxide layer of 50% Be and 50% Nb, at 10.9×10¹⁴ cations/cm²", "family": "thinner and thicker dipole layers between amorphous silica and largely crystalline hafnia", "design": {"dopant": "Nb", "codopant": "Be", "share": 50, "cations": 12}, "added_cations_1e14_per_cm2": {"Be": 5.44, "Nb": 5.44}, "method": "Learned potentials made this structure. NEP89 quenched the two films, and PET-MAD relaxed them, and then, with every mass set to 25 u, melted the middle of the stack at 5000 K, held it at 3200 K for 4.5 ps, cooled it to 1400 K in 9 ps and then to 100 K, and relaxed it. r²SCAN at 500 eV (PAW, Γ point, dipole correction) then relaxed it for up to 12 steps, towards 0.12 eV/Å. Atoms tagged 0 stayed where the potentials put them, and those tagged 2 moved as one body. The undoped stacks' and crystalline oxides' values were calculated beforehand in the DFT code, with the same PAW files. A threshold shift is the vacuum step of a blank, which is the same stack with a layer of HfO₂, less this stack's. The blank's layer has as many cations as this one. What HSE06 adds to the blank is taken from a blank with eight. No cell was tested for whether bonds still join the silica to the hafnia.", "check_against_measurements": "At this dose the method failed its check. With La, Al and Y, mean shifts from the blank were 0.37 V off, where predicting no shift gives 0.29, though the three came out in the measured order. From the stack with no layer, which wasn't the check's zero, they were 0.20 V off. The measured values were interpolated or scaled from other doses, and the other elements and quantities are unchecked at this one. No measured shift was compared for Be. No measured shift was compared for Nb.", "limits": "There is no silicon channel, gate metal or fixed charge, and the layer was put at the interface by hand. The potentials have no explicit long-range electrostatics. PET-MAD's energies favour large dipoles more than r²SCAN's do, so it probably exaggerates differences between layers. The slab's free faces can set its gap. The melt's height is fixed by an assumed volume for each oxide, which the added thickness mostly repeats.", "note": "This is one small glass. Its step scatters from glass to glass by 0.6 to 1.2 V, depending on the layer, so only the mean of many is a prediction. A state's shares are as the DFT code divides it among the atoms, and another division would give other shares.", "zero_of_the_shifts": "The blank only adds HfO₂ to HfO₂, which should shift nothing, yet its vacuum step lies 0.41 ± 0.05 V from that of the stack with no layer, for an unknown cause. So the zero of these shifts is unsure by about that much, and those from the blank were mostly more negative than the measured ones. This layer's mean shift is negative from the blank and positive from the stack with no layer, so the calculation doesn't show which way it moves a threshold.", "threshold_shift_of_all_cells_V": {"mean": -0.128, "standard_error": 0.07, "cells": 126, "mean_from_the_stack_with_no_layer": 0.292}, "r2SCAN": {"vacuum_step_hafnia_less_silica_eV": -1.251, "slab_gap_eV": 2.794, "highest_filled_state_shares": {"O": 0.96, "Si": 0.0, "Hf": 0.04, "Be": 0.0, "Nb": 0.0}, "lowest_empty_state_shares": {"O": 0.31, "Si": 0.01, "Hf": 0.01, "Be": 0.01, "Nb": 0.66}, "threshold_shift_V": -0.436, "largest_force_left_eV_per_angstrom": 0.114, "dopants": {"Be": {"effective_coordination_number": 3.08, "oxygen_bond_angstrom": 1.564, "share_of_its_oxygens_on_Si": 0.25, "share_of_its_oxygens_on_Hf": 0.31}, "Nb": {"effective_coordination_number": 4.82, "oxygen_bond_angstrom": 1.933, "share_of_its_oxygens_on_Si": 0.12, "share_of_its_oxygens_on_Hf": 0.54}}, "Si_O_Si_bridges": 45, "oxygens_on_one_Si": 6, "O_O_bonds": 0}, "structure_from_the_learned_potentials": {"cell_angstrom": [10.5, 10.5, 30.0], "elements": "O O O O O Si O Si O O O O Si O Si O Si O Si O O O O Si O Si Si Si O Si O O O Si O Si Si O Si Si O O Si O O Si O Si O O O O O O O Si Si O O O O Si O O O O O O Si O O Si O Hf O O O O Hf Hf O O Hf O O Hf O O Hf O Hf O O O O O Hf O Hf O O O O O O O Hf O O O Hf Hf Hf O O Hf O Hf Hf O O O Hf Hf Hf O O O O O O Hf Hf Hf O O Hf O O O O O O Hf Be O Be Be O O O Nb Be Nb O O O Be O O O Nb O O O O O Be Nb O O O Nb O O O Nb", "tags": "000101110101011001100000000101101110000000101101110011000101111110111101122221211211221121212222121122221221211221121212221111222112111211111212111111111111111111111111111111111", "positions_angstrom": [[1.98, 3.914, 8.068], [7.871, 2.614, 8.186], [5.545, 5.747, 6.69], [4.48, 7.533, 10.15], [4.013, 0.08, 6.11], [1.198, 2.017, 11.856], [4.259, 4.948, 10.66], [1.296, 5.206, 11.594], [9.98, 6.447, 5.308], [8.901, 4.248, 13.545], [4.756, 4.007, 8.457], [5.826, 0.524, 11.826], [0.583, 4.335, 8.797], [6.628, 9.098, 10.35], [2.692, 9.927, 12.532], [0.914, 9.46, 9.047], [7.845, 2.907, 6.571], [1.554, 3.609, 12.027], [2.007, 0.072, 9.668], [8.814, 4.104, 6.049], [8.344, 1.584, 5.735], [6.611, 7.559, 8.367], [1.002, 4.284, 5.654], [5.262, 9.753, 6.726], [1.362, 9.98, 6.533], [8.335, 0.04, 6.258], [10.143, 5.045, 6.148], [8.71, 1.295, 12.008], [5.351, 8.254, 6.102], [6.496, 6.954, 13.111], [10.206, 1.756, 12.416], [2.798, 0.661, 8.361], [10.367, 5.728, 12.17], [6.822, 9.736, 11.806], [3.983, 9.722, 13.447], [9.176, 7.733, 5.946], [5.084, 4.227, 6.888], [10.095, 8.07, 7.243], [2.203, 3.553, 6.48], [0.196, 9.522, 7.598], [6.27, 3.27, 6.32], [4.989, 9.603, 8.313], [5.291, 2.046, 11.748], [9.394, 0.018, 7.513], [8.497, 1.607, 10.442], [4.78, 3.597, 10.004], [2.123, 1.965, 6.175], [4.059, 6.395, 11.281], [8.336, 10.231, 12.076], [6.174, 3.105, 10.763], [6.756, 10.362, 6.597], [8.835, 9.25, 5.329], [1.496, 8.983, 12.9], [2.175, 1.101, 12.881], [10.26, 2.956, 8.97], [2.582, 0.539, 6.762], [6.294, 7.138, 6.819], [2.9, 9.94, 10.891], [7.734, 7.048, 6.138], [6.474, 6.655, 14.748], [8.716, 4.208, 10.683], [8.876, 5.052, 12.112], [7.678, 6.144, 12.32], [2.512, 6.264, 11.856], [1.286, 1.338, 10.407], [10.331, 5.324, 7.751], [4.002, 2.285, 10.658], [1.049, 5.213, 10.02], [8.728, 2.918, 9.569], [4.892, 2.623, 13.169], [3.7, 4.014, 6.071], [5.601, 8.439, 9.32], [8.215, 1.06, 15.296], [1.762, 7.384, 23.164], [5.26, 0.701, 24.692], [0.012, 1.014, 22.866], [5.258, 3.508, 24.63], [1.831, 2.285, 20.97], [8.763, 2.134, 23.159], [5.615, 6.343, 19.046], [2.225, 6.768, 16.985], [1.76, 0.701, 24.687], [3.578, 1.172, 20.454], [9.203, 4.87, 19.902], [5.263, 8.761, 24.638], [5.263, 7.385, 23.169], [2.013, 3.92, 17.006], [3.869, 9.708, 16.129], [3.513, 10.05, 24.264], [10.21, 10.316, 19.845], [0.013, 10.052, 24.262], [9.298, 3.36, 16.258], [3.511, 1.016, 22.872], [8.762, 5.949, 24.689], [5.257, 5.948, 24.692], [7.016, 8.793, 22.687], [0.644, 2.464, 16.817], [0.011, 6.268, 22.87], [6.946, 3.156, 20.56], [2.047, 1.137, 17.519], [1.76, 5.948, 24.685], [3.511, 6.268, 22.869], [1.758, 3.508, 24.625], [7.011, 6.269, 22.877], [3.104, 8.911, 18.352], [3.505, 3.538, 22.675], [0.009, 4.797, 24.254], [5.27, 2.223, 21.056], [0.011, 8.788, 22.684], [1.689, 7.582, 21.081], [0.227, 3.636, 20.511], [3.508, 4.798, 24.256], [5.26, 2.134, 23.163], [7.393, 0.302, 20.033], [5.326, 7.488, 20.946], [7.013, 10.051, 24.268], [8.882, 2.342, 20.959], [1.76, 2.133, 23.156], [6.727, 9.074, 20.601], [1.765, 8.759, 24.633], [8.76, 3.51, 24.628], [0.006, 3.539, 22.671], [10.406, 8.454, 20.561], [6.961, 8.218, 16.71], [1.238, 9.97, 18.354], [6.625, 8.147, 18.76], [7.01, 3.542, 22.677], [7.012, 1.019, 22.878], [8.763, 8.76, 24.641], [3.647, 6.56, 19.346], [10.279, 2.819, 18.716], [7.01, 4.799, 24.261], [8.653, 4.54, 18.053], [3.431, 8.411, 20.38], [6.374, 4.922, 20.09], [8.766, 0.702, 24.689], [8.838, 1.154, 19.055], [4.989, 7.304, 16.837], [0.355, 8.076, 18.637], [7.728, 10.116, 17.178], [5.031, 6.54, 12.565], [3.52, 8.792, 22.682], [8.584, 7.882, 20.976], [8.763, 7.387, 23.17], [3.741, 8.348, 17.064], [3.239, 2.0, 15.207], [1.965, 1.438, 14.455], [4.745, 9.584, 14.748], [4.269, 4.533, 14.969], [7.594, 2.804, 18.632], [0.498, 7.189, 14.754], [8.147, 2.972, 14.718], [0.446, 8.469, 13.814], [9.47, 10.064, 15.852], [2.234, 10.146, 20.252], [10.084, 5.705, 17.223], [4.578, 4.887, 17.684], [6.871, 0.356, 15.994], [9.777, 9.451, 14.196], [4.827, 9.984, 20.608], [8.955, 8.123, 16.336], [3.98, 1.02, 16.802], [6.738, 3.909, 15.46], [6.623, 8.537, 12.871], [0.77, 9.287, 16.415], [5.682, 1.368, 16.262], [4.254, 1.485, 18.606], [4.16, 3.038, 14.382], [0.336, 7.267, 16.556], [0.608, 1.47, 15.101], [6.216, 9.487, 15.324], [7.101, 5.821, 17.446], [2.62, 5.301, 18.117], [10.062, 0.7, 17.446], [1.577, 4.842, 19.576], [7.725, 2.108, 13.006], [5.502, 5.359, 15.97]]}, "structure_after_r2SCAN": {"cell_angstrom": [10.5, 10.5, 30.0], "elements": "O O O O O Si O Si O O O O Si O Si O Si O Si O O O O Si O Si Si Si O Si O O O Si O Si Si O Si Si O O Si O O Si O Si O O O O O O O Si Si O O O O Si O O O O O O Si O O Si O Hf O O O O Hf Hf O O Hf O O Hf O O Hf O Hf O O O O O Hf O Hf O O O O O O O Hf O O O Hf Hf Hf O O Hf O Hf Hf O O O Hf Hf Hf O O O O O O Hf Hf Hf O O Hf O O O O O O Hf Be O Be Be O O O Nb Be Nb O O O Be O O O Nb O O O O O Be Nb O O O Nb O O O Nb", "tags": "000101110101011001100000000101101110000000101101110011000101111110111101122221211211221121212222121122221221211221121212221111222112111211111212111111111111111111111111111111111", "positions_angstrom": [[1.98, 3.914, 8.068], [7.871, 2.614, 8.186], [5.545, 5.747, 6.69], [4.431, 7.521, 10.102], [4.013, 0.08, 6.11], [1.156, 2.012, 11.815], [4.19, 4.94, 10.648], [1.267, 5.194, 11.598], [9.98, 6.447, 5.308], [8.716, 4.282, 13.486], [4.756, 4.007, 8.457], [5.809, 0.53, 11.756], [0.583, 4.335, 8.797], [6.606, 9.059, 10.34], [2.7, 9.929, 12.473], [0.914, 9.46, 9.047], [7.845, 2.907, 6.571], [1.531, 3.594, 12.021], [2.0, 0.072, 9.65], [8.814, 4.104, 6.049], [8.344, 1.584, 5.735], [6.611, 7.559, 8.367], [1.002, 4.284, 5.654], [5.262, 9.753, 6.726], [1.362, 9.98, 6.533], [8.335, 0.04, 6.258], [10.143, 5.045, 6.148], [8.677, 1.298, 11.948], [5.351, 8.254, 6.102], [6.473, 6.99, 13.047], [10.159, 1.783, 12.377], [2.798, 0.661, 8.361], [10.328, 5.689, 12.164], [6.8, 9.745, 11.765], [3.983, 9.794, 13.405], [9.176, 7.733, 5.946], [5.084, 4.227, 6.888], [10.095, 8.07, 7.243], [2.203, 3.553, 6.48], [0.196, 9.522, 7.598], [6.27, 3.27, 6.32], [4.989, 9.603, 8.313], [5.284, 2.053, 11.713], [9.394, 0.018, 7.513], [8.486, 1.608, 10.388], [4.751, 3.603, 9.999], [2.123, 1.965, 6.175], [4.011, 6.396, 11.248], [8.318, 10.235, 12.006], [6.149, 3.142, 10.758], [6.756, 10.362, 6.597], [8.835, 9.25, 5.329], [1.566, 8.904, 12.814], [2.113, 1.064, 12.823], [10.26, 2.956, 8.97], [2.582, 0.539, 6.762], [6.294, 7.138, 6.819], [2.926, 9.958, 10.845], [7.734, 7.048, 6.138], [6.447, 6.687, 14.672], [8.679, 4.228, 10.636], [8.814, 5.08, 12.058], [7.652, 6.216, 12.215], [2.479, 6.254, 11.86], [1.249, 1.326, 10.374], [10.331, 5.324, 7.751], [3.985, 2.283, 10.638], [1.037, 5.208, 10.022], [8.724, 2.934, 9.547], [4.888, 2.61, 13.145], [3.7, 4.014, 6.071], [5.576, 8.423, 9.305], [8.118, 1.013, 15.129], [1.46, 7.374, 22.955], [4.957, 0.691, 24.483], [-0.291, 1.005, 22.656], [4.956, 3.498, 24.421], [1.536, 2.235, 20.763], [8.46, 2.124, 22.95], [5.46, 6.312, 18.951], [1.929, 6.555, 16.886], [1.457, 0.692, 24.478], [3.263, 1.144, 20.264], [9.028, 4.884, 19.618], [4.961, 8.752, 24.429], [4.96, 7.376, 22.959], [1.968, 3.751, 16.958], [3.818, 9.842, 16.074], [3.21, 10.04, 24.054], [9.898, 10.256, 19.608], [-0.289, 10.042, 24.052], [9.19, 3.258, 16.062], [3.209, 1.006, 22.663], [8.46, 5.939, 24.48], [4.954, 5.938, 24.482], [6.713, 8.784, 22.478], [0.529, 2.392, 16.716], [-0.291, 6.258, 22.66], [6.665, 2.959, 20.311], [1.936, 1.054, 17.425], [1.458, 5.938, 24.476], [3.209, 6.259, 22.66], [1.456, 3.499, 24.415], [6.708, 6.259, 22.667], [2.89, 8.798, 18.176], [3.202, 3.528, 22.465], [-0.294, 4.788, 24.045], [4.932, 2.183, 20.88], [-0.291, 8.779, 22.474], [1.404, 7.55, 20.866], [-0.088, 3.56, 20.314], [3.205, 4.788, 24.046], [4.958, 2.124, 22.954], [7.053, 0.425, 19.861], [5.096, 7.485, 20.764], [6.71, 10.042, 24.058], [8.601, 2.345, 20.764], [1.458, 2.123, 22.947], [6.44, 9.152, 20.427], [1.462, 8.75, 24.424], [8.458, 3.5, 24.419], [-0.296, 3.53, 22.462], [10.114, 8.424, 20.343], [6.863, 8.235, 16.635], [1.035, 9.892, 18.143], [6.405, 8.187, 18.631], [6.707, 3.533, 22.468], [6.709, 1.009, 22.669], [8.461, 8.751, 24.432], [3.464, 6.459, 19.227], [10.024, 2.703, 18.518], [6.707, 4.789, 24.051], [8.391, 4.51, 17.841], [3.164, 8.345, 20.204], [6.204, 4.794, 19.855], [8.464, 0.692, 24.48], [8.538, 1.026, 18.696], [4.826, 7.372, 16.644], [0.08, 8.017, 18.408], [7.623, 10.197, 17.168], [5.012, 6.565, 12.502], [3.218, 8.782, 22.473], [8.291, 7.895, 20.774], [8.46, 7.378, 22.96], [3.721, 8.487, 16.939], [3.104, 2.077, 15.078], [1.878, 1.393, 14.372], [4.71, 9.672, 14.715], [4.162, 4.584, 14.8], [7.373, 2.751, 18.371], [0.38, 7.132, 14.58], [7.972, 2.977, 14.622], [0.465, 8.401, 13.666], [9.438, 10.061, 15.572], [1.951, 10.077, 20.049], [9.777, 5.644, 16.913], [4.471, 4.91, 17.522], [6.802, 0.376, 15.923], [9.8, 9.42, 13.95], [4.53, 9.963, 20.408], [8.815, 8.196, 16.101], [3.887, 1.178, 16.691], [6.624, 3.967, 15.457], [6.596, 8.579, 12.858], [0.692, 9.205, 16.198], [5.612, 1.406, 16.143], [4.114, 1.626, 18.476], [4.043, 3.088, 14.259], [0.141, 7.193, 16.379], [0.521, 1.322, 15.014], [6.162, 9.529, 15.272], [6.93, 5.936, 17.333], [2.442, 5.214, 18.049], [9.973, 0.606, 17.236], [1.312, 4.784, 19.43], [7.652, 2.109, 12.899], [5.345, 5.431, 15.852]]}, "run_times": ["melt and quench of 2 cells with the learned potential PET-MAD, 64 runs (177 atoms): 2,100 to 5,420 s each on 4 vCPUs (AMD EPYC, Intel Xeon).", "r²SCAN relaxation, 127 runs (177 atoms): 115 to 738 s each on 16 vCPUs (AMD EPYC, Intel Xeon).", "HSE06 single point, 4 runs (177 atoms): 435 to 541 s each on 16 vCPUs (AMD EPYC)."]}